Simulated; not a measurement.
{"formula": "C12H22Br2", "space_group": "C2/c", "property": "band gap", "method": {"name": "HSE06, without phonons or spin–orbit coupling, but for the values that name the coupling", "program": "dft", "known_error": ""}, "structure": {"cell": {"a": 15.582, "b": 7.186, "c": 10.995, "beta": 93.26}, "sites": [["C", "8f", 0.0866, 0.1361, 0.1497], ["C", "8f", 0.143, 0.0709, 0.4949], ["C", "8f", 0.1555, 0.4169, 0.0138], ["C", "8f", 0.1695, 0.0804, 0.0888], ["C", "8f", 0.2105, 0.2488, 0.0239], ["C", "8f", 0.2274, -0.0041, 0.1931], ["H", "8f", 0.0379, 0.1955, 0.0861], ["H", "8f", 0.0595, 0.0102, 0.1878], ["H", "8f", 0.099, 0.2338, 0.2249], ["H", "8f", 0.0975, 0.0154, 0.425], ["H", "8f", 0.1114, 0.1851, 0.5407], ["H", "8f", 0.1171, 0.441, 0.0915], ["H", "8f", 0.1887, 0.4574, 0.4913], ["H", "8f", 0.1878, 0.093, 0.7478], ["H", "8f", 0.1975, 0.1272, 0.4488], ["H", "8f", 0.22, 0.4106, 0.3362], ["H", "8f", 0.2447, 0.3956, 0.7475], ["Br", "8f", 0.0646, 0.3936, 0.8762]], "relaxed_in": "r²SCAN+rVV10", "starting_structure": "a measured one from the Crystallography Open Database"}, "values": {"band_gap_eV": 3.59, "gap_type": "direct", "valence_top_at": "Γ", "conduction_bottom_at": "Γ", "least_direct_gap_eV": 3.59, "band_gap_with_spin_orbit_eV": 3.59}, "ground_state": {"method": "r²SCAN+rVV10", "program": "dft", "energy_above_hull_meV_per_atom": 82, "band_gap_eV": 2.79, "magnetic_order": "none"}, "notes_on_the_results": {"notes": ["Spin–orbit coupling doesn't change the gap in r²SCAN on this structure, and so is taken not to change HSE06's.", "The remaining notes are on the crystal's structure and ground state.", "Its volume ends 5% smaller than in the measured structure from which it began. The calculation leaves out thermal and zero-point expansion."]}, "run_times": {"this_property": ["HSE06 single point with band energies (72 atoms, 30 k-points, bands at 6 k-points): 35 s on 32 vCPUs (AMD EPYC).", "r²SCAN single point, 2 runs (72 atoms): 9 s (24 k-points) and 12 s (72 k-points) on 16 vCPUs (AMD EPYC).", "r²SCAN single point with band energies, 2 runs (72 atoms, 24 k-points): 9 s (bands at 5 k-points) and 20 s (bands at 44 k-points) on 16 vCPUs (AMD EPYC).", "r²SCAN+SOC single point with band energies (72 atoms, 24 k-points, with a search for the band edges over many further k-points): 29 s on 16 vCPUs (AMD EPYC).", "Together these used 40 vCPU-minutes.", "Of these, the runs added for a study of the band edges with spin–orbit coupling (methods run: r²SCAN, r²SCAN+SOC) used 21 vCPU-minutes.", "A calculation may also rest on runs that weren't added for it."]}}